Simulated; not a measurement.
{"formula": "SmCoGe", "space_group": "Pnma", "property": "orbital make-up of the electronic states", "method": {"name": "r²SCAN, with Löwdin's projections of the states", "program": "our DFT code", "known_error": "In our tests on 61 crystals, our DFT code and VASP agreed within 0.05 eV on a centre and 1 point on a share nine times in ten, but another choice of orbitals often changes a share by 10 to 60% of itself, and typically moves a centre by 0.1 eV, or by 0.3 for an early metal's d and 0.7 for a metal's p."}, "notes": ["Our DFT code projects the states on free atoms' orbitals, made orthogonal by Löwdin's method, and our own script averages over energy, so counts and shares are approximate.", "A shell's centre is the mean energy of the middle 80% of its filled states, over all its element's atoms, and its marks are the means around their 10% and 90% points. Its count includes its share of the bonds, so a formally empty shell has one too.", "Energies are from the Fermi level, and states are counted down to −12 eV, or −17 for Sm 5d, Ge 4s and Ge 4p. A shell may have gaps between its marks, so its centre is a mean and needn't be a level. Weight in a distant band can pull a mark far out, and the centre too.", "Densities of states are of both spins, and are converged to about 5%, except beside narrow peaks and in dips. Those at the Fermi level are averaged over about 0.1 eV, so beside a steep edge they take in its tail.", "The rest of the states lies in shells that aren't named, such as most elements' outer s, or in no orbital, as between the atoms. Most metals' empty p shells aren't projected on, so their neighbours' counts and shares take in part of that weight.", "The d shell of Sm is wide enough to take in part of the neighbours' states, so its weight in the filled states and at the Fermi level can be too high.", "The remaining notes are on the crystal's structure and ground state.", "A real form can lie above another if it is made at high pressure or temperature. DFT can also misrank two forms, as r²SCAN puts rutile above anatase, and hcp Co above bcc.", "Sm is calculated as trivalent, with its 4f electrons held in the core, so their moment and levels are left out. Its PAW file is pslibrary's, regenerated with an added f projector that was set by agreement with VASP.", "r²SCAN puts the magnetic metals Cr, Fe and Co too low in energy beside many of their compounds, so one that has been made can seem unstable, most of all where that element is among its competing phases.", "A non-collinear magnetic order, of which none was calculated, may be lower.", "r²SCAN can give a metal moments that are too large, or that the real one lacks, and can choose the wrong order."], "caution": "The crystal's structure or ground state is in some doubt; see the notes after the results.", "structure": {"cell": {"a": 7.238, "b": 4.389, "c": 6.997}, "sites": [["Sm", "4c", 0.026, 0.25, 0.1948], ["Co", "4c", 0.3491, 0.25, 0.929], ["Ge", "4c", 0.1955, 0.25, 0.6053]], "relaxed_in": "r²SCAN", "starting_structure": "a calculated one from the Materials Project"}, "values": {"filled_shells": {"Sm 5d": {"electrons_per_atom": 2.4, "centre_eV": -2.32, "lower_mark_eV": -7.0, "upper_mark_eV": -0.4}, "Co 3d": {"electrons_per_atom": 7.8, "centre_eV": -2.03, "lower_mark_eV": -3.4, "upper_mark_eV": -0.7}, "Ge 4s": {"electrons_per_atom": 1.4, "centre_eV": -8.89, "lower_mark_eV": -9.6, "upper_mark_eV": -6.2}, "Ge 4p": {"electrons_per_atom": 3.1, "centre_eV": -2.79, "lower_mark_eV": -4.5, "upper_mark_eV": -0.8}}, "states_at_the_fermi_level_per_eV_per_atom": 0.66, "mean_states_per_eV_per_atom_in_ranges_from_the_fermi_level": {"−1.5 to 0 eV": 1.02, "−0.3 to 0 eV": 0.64, "0 to 0.3 eV": 0.52, "0 to 1.5 eV": 0.53}, "shares_at_the_fermi_level_percent": {"Co 3d": 47, "Sm 5d": 28, "Ge 4p": 17, "Ge 4s": 1, "the rest": 7}, "states_at_the_fermi_level_per_eV_per_atom_of_its_element": {"Sm 5d": 0.55, "Co 3d": 0.93, "Ge 4s": 0.02, "Ge 4p": 0.34}}, "ground_state": {"method": "r²SCAN", "program": "our DFT code", "energy_above_hull_meV_per_atom": 59, "magnetic_order_without_4f_moments": "antiferromagnetic"}, "notes_on_the_results": {"notes": ["Within 1.5 eV of the Fermi level the density of states, per eV and atom and averaged over about 0.1 eV, is highest (1.84) at −1.05 eV. It stays above half of that from −1.43 to −0.68 eV. Within 1.5 eV of the Fermi level it is lowest (0.29) at +0.50 eV.", "The remaining notes are on the crystal's structure and ground state.", "Another structure of this formula, one built by analogy with a form of CeCoGe, in space group P4/nmm, lies 47 meV per atom below the crystal."]}, "run_times": {"this_property": ["Our DFT code, r²SCAN single point with density of states (12 atoms, 200 k-points, 1,350-point k-mesh for the density of states, spin-polarised): 2.9 min on 16 vCPUs (AMD EPYC)."]}}